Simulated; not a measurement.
{"material": "amorphous SiO₂/largely crystalline HfO₂ with an oxide layer of 75% Ce and 25% Nb", "family": "dipole layers between amorphous silica and largely crystalline hafnia", "design": {"dopant": "Nb", "codopant": "Ce", "share": 75}, "added_cations_1e14_per_cm2": {"Ce": 5.44, "Nb": 1.81}, "method": "Learned potentials made this structure. NEP89 quenched the two films, and PET-MAD relaxed them, and then, with every mass set to 25 u, melted the middle of the stack at 5000 K, held it at 3200 K for 4.5 ps, cooled it to 1400 K in 9 ps and then to 100 K, and relaxed it. r²SCAN at 500 eV (PAW, Γ point, dipole correction) then relaxed it for up to 12 steps, towards 0.12 eV/Å. Atoms tagged 0 stayed where the potentials put them, and those tagged 2 moved as one body. The undoped stacks' and crystalline oxides' values were calculated beforehand in the DFT code, with the same PAW files. A threshold shift is the vacuum step of a blank, which is the same stack with a layer of HfO₂, less this stack's.", "check_against_measurements": "This method missed its check: for six elements, differences between mean shifts were 0.32 V off, where 0.25 was allowed and predicting no change gives 0.44. That supports a large change's direction, and not its size. The other quantities are unchecked. No measured shift was compared for Ce. No measured shift was compared for Nb.", "limits": "There is no silicon channel, gate metal or fixed charge, and the layer was put at the interface by hand. The potentials have no explicit long-range electrostatics. PET-MAD's energies favour large dipoles more than r²SCAN's do, so it probably exaggerates differences between layers. The slab's free faces can set its gap. The melt's height is fixed by an assumed volume for each oxide, which the added thickness mostly repeats.", "note": "This is one small glass. Its step scatters from glass to glass by 0.6 to 1.2 V, depending on the layer, so only the mean of many is a prediction. A state's shares are as the DFT code divides it among the atoms, and another division would give other shares.", "zero_of_the_shifts": "The blank only adds HfO₂ to HfO₂, which should shift nothing, yet its vacuum step lies 0.26 ± 0.05 V from that of the stack with no layer, for an unknown cause. So the zero of these shifts is unsure by about that much, and those from the blank were mostly more negative than the measured ones.", "threshold_shift_of_all_cells_V": {"mean": -0.548, "standard_error": 0.058, "cells": 121, "mean_from_the_stack_with_no_layer": -0.285}, "r2SCAN": {"vacuum_step_hafnia_less_silica_eV": -1.189, "slab_gap_eV": 1.604, "highest_filled_state_shares": {"Si": 0.0, "O": 0.95, "Hf": 0.05, "Ce": 0.0, "Nb": 0.0}, "lowest_empty_state_shares": {"Si": 0.0, "O": 0.04, "Hf": 0.0, "Ce": 0.96, "Nb": 0.0}, "threshold_shift_V": -0.606, "largest_force_left_eV_per_angstrom": 0.074, "dopants": {"Ce": {"effective_coordination_number": 5.05, "oxygen_bond_angstrom": 2.236, "share_of_its_oxygens_on_Si": 0.15, "share_of_its_oxygens_on_Hf": 0.67}, "Nb": {"effective_coordination_number": 5.11, "oxygen_bond_angstrom": 1.944, "share_of_its_oxygens_on_Si": 0.0, "share_of_its_oxygens_on_Hf": 0.55}}, "Si_O_Si_bridges": 45, "oxygens_on_one_Si": 6, "O_O_bonds": 0}, "structure_from_the_learned_potentials": {"cell_angstrom": [10.5, 10.5, 30.0], "elements": "Si O O Si O O Si O O O O O O O O O O O Si Si O Si O O O O Si Si O O Si O O Si Si O Si O Si Si O O O O Si Si O O O O O O O Si Si O O O Si Si Si O O Si O O O Si O O O Si O O O O Hf O O O O Hf O O O O Hf O O O O O O Hf O Hf O O Hf O O O O Hf Hf Hf Hf Hf O Hf Hf Hf Hf O Hf Hf Hf O Hf O O O O Hf O Hf O O O O O O O O O O Hf O O Hf O Hf O O O Ce O O O O Ce Ce O O Ce O O O O O O O Nb Nb O Ce O O Ce", "tags": "0010011010001101100100001001101110110010011110000110110111001001011101011112112111121122221212222122122211212111212211221112211122121222112221121111111111111111111111111", "positions_angstrom": [[9.808, 4.388, 6.264], [6.827, 3.411, 8.058], [9.383, 6.718, 12.356], [0.954, 9.727, 6.712], [6.502, 7.398, 5.716], [5.051, 6.821, 10.016], [2.929, 4.442, 9.377], [2.878, 5.903, 8.62], [8.738, 7.59, 10.024], [0.759, 0.532, 5.726], [5.803, 4.938, 6.268], [9.678, 7.114, 7.719], [6.38, 6.3, 12.108], [4.437, 0.107, 11.271], [9.866, 4.404, 7.879], [3.006, 8.312, 9.498], [0.581, 7.699, 17.696], [4.779, 7.23, 7.553], [6.358, 0.833, 6.7], [8.737, 0.382, 11.462], [8.28, 4.0, 5.87], [10.03, 7.358, 6.156], [0.396, 3.266, 5.771], [7.738, 0.859, 7.598], [6.338, 4.328, 10.562], [0.888, 8.255, 6.03], [6.811, 3.658, 6.461], [9.995, 6.941, 10.886], [2.043, 9.854, 11.374], [4.859, 0.7, 7.416], [0.015, 4.22, 9.289], [5.989, 8.661, 11.935], [5.167, 1.777, 12.912], [3.263, 0.778, 7.85], [5.827, 3.358, 9.373], [3.57, 7.574, 11.952], [3.914, 7.117, 8.896], [10.159, 9.804, 7.734], [5.679, 1.096, 11.535], [6.037, 6.415, 6.911], [4.265, 3.652, 8.877], [8.353, 4.195, 12.234], [5.805, 1.936, 10.138], [1.531, 3.726, 9.033], [5.187, 7.341, 11.547], [0.844, 1.93, 6.576], [7.196, 6.24, 8.069], [6.655, 10.052, 5.718], [10.175, 5.834, 5.59], [2.371, 1.935, 11.726], [10.418, 5.589, 10.119], [2.39, 1.992, 7.139], [2.874, 4.474, 11.021], [2.941, 0.626, 10.962], [7.415, 8.677, 6.113], [0.958, 7.613, 11.117], [9.687, 3.167, 10.178], [2.975, 0.987, 9.401], [9.21, 0.554, 8.245], [8.287, 7.394, 8.488], [9.586, 3.22, 11.787], [6.299, 2.237, 5.855], [8.869, 8.301, 5.468], [2.408, 8.312, 11.031], [10.222, 1.77, 7.776], [9.131, 9.533, 12.23], [7.144, 0.515, 11.781], [6.777, 4.704, 12.089], [7.6, 8.695, 7.755], [9.03, 0.397, 9.854], [2.43, 9.941, 7.38], [2.207, 3.491, 12.164], [6.076, 5.37, 20.844], [5.93, 0.555, 18.021], [0.646, 2.425, 17.11], [6.342, 9.008, 24.52], [4.688, 3.029, 14.28], [0.851, 4.823, 18.353], [2.843, 9.01, 24.522], [9.831, 5.263, 20.837], [2.951, 0.081, 20.834], [4.693, 0.804, 19.863], [9.875, 10.476, 20.856], [4.588, 6.605, 22.518], [7.746, 3.358, 19.782], [2.129, 2.606, 19.589], [4.586, 2.607, 24.094], [9.84, 6.569, 24.479], [1.09, 9.33, 22.709], [2.84, 3.756, 24.532], [6.395, 7.261, 14.598], [6.337, 1.314, 24.465], [5.095, 9.172, 19.691], [2.84, 10.445, 22.989], [1.082, 1.359, 22.509], [6.342, 10.445, 22.992], [4.586, 1.354, 22.508], [5.994, 4.192, 13.382], [9.841, 10.449, 22.995], [9.842, 9.012, 24.527], [9.311, 4.706, 15.154], [4.591, 9.328, 22.703], [8.09, 1.358, 22.513], [4.592, 7.861, 24.099], [1.156, 1.015, 20.346], [7.089, 9.477, 18.867], [1.087, 2.607, 24.099], [4.692, 0.442, 16.398], [6.335, 3.756, 24.522], [0.996, 4.284, 20.22], [8.414, 1.676, 20.509], [9.779, 0.856, 17.171], [8.093, 7.861, 24.099], [8.797, 5.022, 17.863], [6.338, 5.196, 22.998], [2.839, 5.196, 23.004], [2.597, 2.558, 17.469], [3.52, 4.275, 17.722], [1.091, 7.863, 24.104], [9.838, 1.317, 24.47], [4.186, 6.511, 15.954], [9.046, 9.338, 17.493], [2.951, 3.808, 13.54], [9.84, 5.199, 23.005], [8.093, 6.607, 22.517], [10.359, 8.559, 15.99], [8.305, 0.843, 18.708], [6.62, 0.38, 20.679], [8.091, 4.081, 22.712], [8.094, 9.33, 22.707], [2.808, 5.055, 20.822], [2.84, 6.568, 24.475], [5.047, 2.758, 19.532], [2.836, 1.314, 24.46], [1.089, 4.083, 22.717], [6.343, 6.566, 24.47], [10.295, 8.78, 19.223], [8.756, 2.577, 16.684], [4.585, 4.078, 22.707], [8.088, 2.61, 24.099], [9.837, 3.758, 24.531], [4.551, 4.739, 19.523], [1.502, 8.281, 20.135], [1.086, 6.61, 22.521], [10.469, 10.459, 15.58], [3.492, 7.976, 20.509], [1.287, 7.368, 15.104], [3.489, 0.894, 18.134], [3.798, 6.647, 18.912], [9.412, 1.68, 12.205], [7.64, 8.303, 13.286], [2.446, 6.316, 17.013], [5.998, 9.783, 15.31], [0.549, 3.814, 12.38], [6.824, 2.974, 17.762], [3.367, 1.872, 15.677], [6.475, 8.055, 17.584], [1.189, 4.829, 15.853], [8.417, 8.133, 19.747], [0.609, 0.122, 18.603], [5.784, 2.414, 15.934], [9.147, 7.566, 14.845], [5.427, 8.025, 16.038], [10.044, 4.142, 16.81], [6.174, 4.961, 18.306], [7.905, 5.715, 19.8], [3.874, 9.107, 16.508], [10.274, 2.566, 20.46], [0.132, 5.886, 14.085]]}, "structure_after_r2SCAN": {"cell_angstrom": [10.5, 10.5, 30.0], "elements": "Si O O Si O O Si O O O O O O O O O O O Si Si O Si O O O O Si Si O O Si O O Si Si O Si O Si Si O O O O Si Si O O O O O O O Si Si O O O Si Si Si O O Si O O O Si O O O Si O O O O Hf O O O O Hf O O O O Hf O O O O O O Hf O Hf O O Hf O O O O Hf Hf Hf Hf Hf O Hf Hf Hf Hf O Hf Hf Hf O Hf O O O O Hf O Hf O O O O O O O O O O Hf O O Hf O Hf O O O Ce O O O O Ce Ce O O Ce O O O O O O O Nb Nb O Ce O O Ce", "tags": "0010011010001101100100001001101110110010011110000110110111001001011101011112112111121122221212222122122211212111212211221112211122121222112221121111111111111111111111111", "positions_angstrom": [[9.808, 4.388, 6.264], [6.827, 3.411, 8.058], [9.465, 6.634, 12.292], [0.954, 9.727, 6.712], [6.502, 7.398, 5.716], [5.054, 6.799, 10.005], [2.935, 4.444, 9.368], [2.878, 5.903, 8.62], [8.792, 7.581, 10.02], [0.759, 0.532, 5.726], [5.803, 4.938, 6.268], [9.678, 7.114, 7.719], [6.435, 6.308, 12.074], [4.478, 0.122, 11.312], [9.866, 4.404, 7.879], [3.02, 8.318, 9.506], [0.891, 8.02, 17.491], [4.779, 7.23, 7.553], [6.358, 0.833, 6.7], [8.807, 0.433, 11.449], [8.28, 4.0, 5.87], [10.03, 7.358, 6.156], [0.396, 3.266, 5.771], [7.738, 0.859, 7.598], [6.291, 4.257, 10.62], [0.888, 8.255, 6.03], [6.811, 3.658, 6.461], [10.08, 6.927, 10.84], [2.088, 9.861, 11.39], [4.859, 0.7, 7.416], [0.058, 4.224, 9.267], [6.095, 8.666, 11.847], [5.274, 1.907, 12.802], [3.263, 0.778, 7.85], [5.826, 3.337, 9.367], [3.649, 7.602, 11.96], [3.914, 7.117, 8.896], [10.159, 9.804, 7.734], [5.747, 1.102, 11.481], [6.037, 6.415, 6.911], [4.265, 3.652, 8.877], [8.364, 4.178, 12.228], [5.838, 1.87, 10.042], [1.559, 3.697, 9.005], [5.258, 7.358, 11.514], [0.844, 1.93, 6.576], [7.196, 6.24, 8.069], [6.655, 10.052, 5.718], [10.175, 5.834, 5.59], [2.41, 1.947, 11.727], [10.558, 5.636, 10.031], [2.39, 1.992, 7.139], [2.878, 4.496, 11.008], [2.986, 0.636, 10.975], [7.415, 8.677, 6.113], [1.041, 7.581, 11.218], [9.728, 3.226, 10.201], [3.008, 0.971, 9.41], [9.21, 0.554, 8.245], [8.287, 7.394, 8.488], [9.641, 3.262, 11.813], [6.299, 2.237, 5.855], [8.869, 8.301, 5.468], [2.472, 8.328, 11.052], [10.222, 1.77, 7.776], [9.274, 9.575, 12.15], [7.213, 0.536, 11.757], [6.809, 4.704, 12.103], [7.6, 8.695, 7.755], [9.065, 0.446, 9.846], [2.43, 9.941, 7.38], [2.248, 3.5, 12.159], [6.478, 5.692, 20.68], [6.25, 0.788, 17.934], [0.989, 2.779, 17.001], [6.759, 9.333, 24.372], [4.784, 3.072, 14.237], [1.314, 5.094, 18.236], [3.261, 9.336, 24.374], [10.238, 5.586, 20.685], [3.33, 0.356, 20.716], [5.088, 1.096, 19.83], [10.271, 10.793, 20.695], [5.005, 6.93, 22.37], [8.187, 3.674, 19.561], [2.547, 2.927, 19.538], [5.004, 2.933, 23.946], [10.257, 6.894, 24.331], [1.507, 9.655, 22.561], [3.257, 4.081, 24.383], [6.796, 7.388, 14.676], [6.755, 1.64, 24.317], [5.509, 9.457, 19.654], [3.258, 10.77, 22.84], [1.5, 1.685, 22.361], [6.759, 10.771, 22.844], [5.003, 1.68, 22.36], [6.072, 4.317, 13.466], [10.259, 10.775, 22.847], [10.259, 9.338, 24.378], [9.725, 4.993, 14.962], [5.008, 9.653, 22.555], [8.508, 1.684, 22.364], [5.009, 8.187, 23.95], [1.551, 1.311, 20.211], [7.476, 9.773, 18.779], [1.505, 2.933, 23.951], [4.859, 0.578, 16.437], [6.752, 4.081, 24.374], [1.408, 4.608, 20.112], [8.825, 2.007, 20.354], [10.138, 1.204, 17.019], [8.51, 8.187, 23.951], [9.274, 5.5, 17.671], [6.756, 5.521, 22.85], [3.256, 5.522, 22.856], [2.928, 2.885, 17.46], [3.944, 4.543, 17.593], [1.508, 8.189, 23.956], [10.255, 1.642, 24.321], [4.502, 6.731, 15.817], [9.402, 9.686, 17.34], [3.024, 3.841, 13.512], [10.257, 5.524, 22.857], [8.511, 6.933, 22.369], [10.673, 8.898, 15.793], [8.645, 1.179, 18.55], [7.04, 0.696, 20.561], [8.508, 4.407, 22.564], [8.512, 9.656, 22.558], [3.234, 5.403, 20.672], [3.258, 6.894, 24.327], [5.454, 3.038, 19.437], [3.253, 1.639, 24.312], [1.507, 4.408, 22.569], [6.761, 6.891, 24.321], [10.68, 9.104, 19.044], [9.092, 2.932, 16.558], [5.003, 4.404, 22.558], [8.506, 2.935, 23.951], [10.255, 4.084, 24.383], [4.966, 5.024, 19.378], [1.906, 8.558, 19.887], [1.503, 6.936, 22.373], [10.816, 10.811, 15.424], [3.894, 8.242, 20.394], [1.67, 7.77, 14.963], [3.81, 1.192, 18.148], [4.256, 6.952, 18.791], [9.48, 1.714, 12.212], [7.848, 8.216, 13.097], [2.796, 6.754, 16.938], [6.09, 9.922, 15.249], [0.61, 3.849, 12.374], [7.114, 3.162, 17.591], [3.546, 1.998, 15.676], [6.868, 8.297, 17.559], [1.548, 5.25, 15.741], [8.835, 8.428, 19.601], [0.976, 0.464, 18.444], [5.978, 2.484, 15.847], [9.556, 7.833, 14.629], [5.767, 8.203, 16.049], [10.421, 4.494, 16.654], [6.579, 5.188, 18.136], [8.314, 6.003, 19.63], [4.147, 9.181, 16.718], [10.681, 2.876, 20.319], [0.572, 6.219, 13.945]]}, "run_times": ["melt and quench of 2 cells with the learned potential PET-MAD, 64 runs (169 atoms): 2,095 to 5,695 s each on 4 vCPUs (AMD EPYC, Intel Xeon).", "r²SCAN relaxation, 127 runs (169 atoms): 546 to 6,864 s each on 16 vCPUs (AMD EPYC, Intel Xeon).", "HSE06 single point, 4 runs (169 atoms): 672 to 1,962 s each on 16 vCPUs (AMD EPYC, Intel Xeon).", "r²SCAN relaxation, with no result as it passed its time limit: 21,604 s on 16 vCPUs (Intel Xeon)."]}